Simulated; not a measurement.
{"material": "amorphous HfO₂", "defect": "interstitial Ti", "method": "These results are calculated by density functional theory, in the hybrid HSE06 unless a key names another functional. The film is modelled by 6 periodic cells, with no surface, which were chosen from 12 for a low energy and a wide gap. First the learned potential PET-MAD-S 1.6 quenched them from the melt at about 70 K/ps, with springs to keep hot anions from pairing. r²SCAN then aged each by keeping whichever of over 100 local disturbances lowered it, and r²SCAN+rVV10 relaxed it to zero stress. Plain r²SCAN then relaxed its atoms once more. Each site is a random hollow of a cell. The film only relaxes about the defect, and isn't melted or annealed with it, so an impurity that was there during growth may be bonded otherwise. The search can move the defect by a bond or more, and to another place at each charge. Our plane-wave PAW DFT code relaxed each charge at fixed volume and spin, first in r²SCAN (500 eV) from distorted starts and from the neighbouring charges' structures, and then in HSE06 (450 eV) from the best of those, at Γ. Spin–orbit coupling and zero-point motion are left out. Charged cells have Kumagai and Oba's correction, and vertical levels that of Gake et al., both in our own code, with the film's dielectric constants from perturbation theory in r²SCAN, at Γ in one to three of its cells.", "known_error": "In our tests, mostly on vacancies, H and main-group guests in oxides and nitrides, a site's thermodynamic level in HSE06 moved by 0.05 eV in VASP at the same structures (root mean square), by 0.2 in a cell four times as large, and by 0.2 with 60% more starts, which moved a mean of six sites by 0.1. Most hardly moved, and a few by 1 eV or more. Those starts moved HSE06's vertical levels by 0.4 eV, and formation energies in both HSE06 and r²SCAN by 0.2, apart from two sites in Si₃N₄. Where we compared them, HSE06's gaps of such cells lay from about 1.5 eV under measured ones (SiO₂ and AlN) to about 1 over (Nb₂O₅), so whether a level near an edge is in a real film's gap isn't settled.", "check_against_measurements": "In HSE06, eleven vertical levels in amorphous oxides were 0.9 eV from measured absorption, photoemission and detrapping energies (root mean square), which misses our bar of 0.6, though an absorption also has the attraction that these leave out. The error in a change was 1.2 eV, against 2.1 for predicting none. HSE06's thermodynamic levels in two silicate glasses failed against redox potentials in melts: under 80% of pairs were in order, and changes were worse than predicting none. A melt compensates each charge and these cells don't, and the errors follow the defect's charge, by about 1 eV for each unit.", "definitions": "A level is the Fermi level at which two relaxed charges are equal in energy, whatever barrier lies between them. A vertical level keeps the atoms of its first charge, and has no attraction between electron and hole. Each method's edges are its own highest filled and lowest empty levels of the same cell with nothing added. They can be tail states, and they and the film's own traps can lie on the miscoordinated atoms that a fast quench leaves. U is the level at which a charge gains an electron less that at which it loses one. It is given only at sites where every carrier is on or beside the defect, and the spin on the Ti changes in both steps with no bond between anions made or broken, so its mean needn't be the difference of the mean levels. A carrier counts as spread if under about half of it lies in a sphere of 15 atoms' volume. So small a cell can't hold a shallow, hydrogen-like state. A state with no unpaired electron is spin-restricted. Each method has its own state of each charge, which is the lowest that it found, except that one with a spread carrier has to be 0.7 eV lower to count, and one with a carrier trapped elsewhere 0.5 eV. Charges that weren't tried can be lower, as the film itself can trap further carriers. A bond is any contact within 0.45 Å of the covalent radii's sum that no third atom bridges at over 80°. Formation energies have the Fermi level at the method's own valence edge, and exchange atoms with ω-Ti. They leave out what the glass itself gained, where undoing the defect shows a gain. If the Ti held all the change, its formal valence would be the charge. An atom's spin or share is that in its Voronoi cell.", "charges_tried": ["+4", "+3", "+2", "+1", "0"], "site": "3 of 6", "place_angstrom": [0.39, 1.5, 2.2], "the_host_cells_atoms_by_number_of_bonds_in_r2scan": {"Hf": {"5": 1, "6": 13, "7": 21, "8": 1}, "O": {"2": 1, "3": 49, "4": 21, "5": 1}}, "structure_before_relaxing_made_from_the_r2scan_host": {"lattice_angstrom": [[10.938, -0.028, -0.03], [-0.025, 11.198, -0.152], [-0.032, -0.155, 10.97]], "positions_angstrom": {"Hf1": [6.68, 6.66, 3.52], "Hf2": [5.98, 1.16, 1.39], "Hf3": [10.53, 9.28, 6.73], "Hf4": [8.79, 0.35, 9.76], "Hf5": [5.12, 8.15, 1.07], "Hf6": [5.06, 5.29, 9.14], "Hf7": [2.03, 9.23, 1.51], "Hf8": [10.78, 1.2, 7.3], "Hf9": [0.88, 11.02, 4.26], "Hf10": [2.1, 4.07, 8.31], "Hf11": [7.64, 8.37, 9.2], "Hf12": [6.44, 10.15, 6.79], "Hf13": [2.28, 2.23, 1.56], "Hf14": [10.41, 8.07, 0.11], "Hf15": [1.04, 5.84, 5.53], "Hf16": [5.57, 2.1, 8.78], "Hf17": [10.15, 6.3, 8.27], "Hf18": [4.31, 5.18, 5.21], "Hf19": [4.87, 4.41, 1.29], "Hf20": [6.79, 6.37, 6.71], "Hf21": [10.22, 4.42, 2.96], "Hf22": [9.7, 7.99, 3.35], "Hf23": [2.2, 5.89, 10.92], "Hf24": [1.15, -0.02, 10.28], "Hf25": [4.48, 10.11, 9.85], "Hf26": [7.17, 3.62, 3.73], "Hf27": [3.73, 8.35, 4.34], "Hf28": [1.99, 2.65, 5.27], "Hf29": [8.8, 1.16, 4.87], "Hf30": [8.14, 5.59, 0.51], "Hf31": [3.17, 10.43, 6.83], "Hf32": [6.45, 10.24, 3.34], "Hf33": [9.12, 10.87, 1.59], "Hf34": [5.0, 1.33, 5.14], "Hf35": [8.44, 3.49, 8.12], "Hf36": [10.64, 3.07, 10.77], "O37": [4.13, 3.11, 4.81], "O38": [10.12, 0.3, 3.44], "O39": [2.72, 10.81, 8.86], "O40": [5.93, 8.7, 10.24], "O41": [3.45, 8.84, 10.97], "O42": [2.77, 8.72, 6.07], "O43": [6.44, 3.84, 8.11], "O44": [6.55, 6.6, 8.76], "O45": [6.88, 2.2, 5.1], "O46": [9.47, 10.98, 6.2], "O47": [2.85, 4.48, 1.15], "O48": [9.28, 4.02, 1.08], "O49": [10.67, 6.25, 3.95], "O50": [9.57, 6.83, 1.56], "O51": [7.49, 10.39, 8.51], "O52": [5.23, 0.78, 10.31], "O53": [7.72, 0.53, 11.42], "O54": [2.3, 9.81, 3.5], "O55": [0.19, 7.32, 6.65], "O56": [2.79, 6.46, 4.64], "O57": [10.61, 10.83, 8.56], "O58": [3.47, 7.97, 2.3], "O59": [5.57, 10.28, 1.34], "O60": [8.95, 9.64, -0.3], "O61": [5.37, 0.91, 7.2], "O62": [8.14, 7.46, 4.57], "O63": [7.1, 8.33, 7.02], "O64": [10.7, 9.17, 4.68], "O65": [1.09, 4.36, 10.06], "O66": [9.1, 3.02, 3.86], "O67": [0.47, 6.8, 9.77], "O68": [8.19, 9.33, 2.62], "O69": [4.89, 10.07, 5.2], "O70": [5.29, 7.09, 5.11], "O71": [1.27, 7.32, 1.15], "O72": [0.41, 4.92, 7.39], "O73": [1.51, 1.97, 10.61], "O74": [8.54, 5.43, 7.22], "O75": [4.37, 6.29, 0.14], "O76": [7.69, 0.67, 2.88], "O77": [10.01, 2.09, 9.04], "O78": [4.01, 3.38, 8.98], "O79": [9.32, 4.5, 9.63], "O80": [0.77, 4.07, 4.46], "O81": [5.13, 5.16, 3.13], "O82": [9.46, 8.28, 8.15], "O83": [4.26, 2.41, 1.27], "O84": [7.54, 1.86, 9.11], "O85": [6.68, 6.8, 1.4], "O86": [0.9, 9.48, -0.3], "O87": [7.26, 10.9, 5.1], "O88": [6.61, 5.03, 5.09], "O89": [9.15, 2.34, 6.62], "O90": [2.61, 4.49, 6.27], "O91": [5.66, 8.41, 3.12], "O92": [1.95, 1.58, 3.46], "O93": [3.05, 0.81, 5.67], "O94": [2.23, 11.33, 0.97], "O95": [5.2, 0.71, 3.31], "O96": [0.23, 1.56, 5.35], "O97": [3.02, 5.78, 8.99], "O98": [1.09, 10.68, 6.47], "O99": [4.92, 5.58, 7.08], "O100": [10.31, 0.84, 0.31], "O101": [0.56, 3.38, 1.78], "O102": [10.72, 9.29, 1.93], "O103": [6.3, 4.62, -0.23], "O104": [8.11, 5.24, 2.87], "O105": [4.79, 9.66, 7.92], "O106": [6.48, 3.09, 1.97], "O107": [8.74, 6.89, 10.13], "O108": [1.59, 2.31, 7.4], "Ti109": [0.39, 1.5, 2.2]}}, "gap_in_hse06_ev": 5.76, "gap_in_r2scan_ev": 4.62, "levels": [{"charges": "+4/+3", "above_valence_edge_in_hse06_ev": 2.91, "below_conduction_edge_in_hse06_ev": 2.84, "above_valence_edge_in_r2scan_ev": 2.38}, {"charges": "+3/+2", "above_valence_edge_in_hse06_ev": 4.07, "below_conduction_edge_in_hse06_ev": 1.69, "above_valence_edge_in_r2scan_ev": 3.28}, {"charges": "+2/+1", "above_valence_edge_in_hse06_ev": 4.76, "below_conduction_edge_in_hse06_ev": 1.0, "above_valence_edge_in_r2scan_ev": 3.79}, {"charges": "+1/0", "above_valence_edge_in_hse06_ev": 4.91, "below_conduction_edge_in_hse06_ev": 0.85, "above_valence_edge_in_r2scan_ev": 4.04}], "vertical_levels": [{"from_charge": "+4", "to_charge": "+3", "above_valence_edge_in_hse06_ev": 3.96, "below_conduction_edge_in_hse06_ev": 1.8}, {"from_charge": "+3", "to_charge": "+4", "above_valence_edge_in_hse06_ev": 1.81, "below_conduction_edge_in_hse06_ev": 3.95}, {"from_charge": "+3", "to_charge": "+2", "above_valence_edge_in_hse06_ev": 5.03, "below_conduction_edge_in_hse06_ev": 0.73}, {"from_charge": "+2", "to_charge": "+3", "above_valence_edge_in_hse06_ev": 2.88, "below_conduction_edge_in_hse06_ev": 2.88}, {"from_charge": "+2", "to_charge": "+1", "above_valence_edge_in_hse06_ev": 5.39, "below_conduction_edge_in_hse06_ev": 0.37}, {"from_charge": "+1", "to_charge": "+2", "above_valence_edge_in_hse06_ev": 4.05, "below_conduction_edge_in_hse06_ev": 1.71}], "u_by_charge_in_hse06_ev": {"+3": 1.16, "+2": 0.69, "+1": 0.16}, "states_in_hse06": [{"charge": "+4", "unpaired_electrons": 0, "lowest_of_the_charges_tried_at_fermi_levels": "below 2.91 eV", "formation_energy_in_r2scan_ev": -11.22, "correction_included_in_hse06_ev": 2.04, "bonds_of_the_added_Ti": "O at 1.89, O at 1.89, O at 1.94, O at 1.95, O at 1.99, O at 1.99 Å", "unpaired_electrons_tried_in_either_method": [0], "starts": {"HSE06": 1, "r²SCAN": 8}, "largest_force_ev_per_angstrom": 0.028, "relaxed_positions_of_atoms_that_moved_over_0.15_angstrom": {"Hf6": [4.89, 5.24, 9.13], "Hf9": [1.03, 10.89, 4.39], "Hf10": [1.98, 3.98, 8.42], "Hf12": [6.36, 9.97, 6.8], "Hf13": [2.35, 2.31, 1.37], "Hf20": [6.81, 6.2, 6.87], "Hf21": [10.04, 5.06, 2.67], "Hf22": [9.71, 8.15, 3.43], "Hf28": [2.21, 2.67, 5.41], "Hf29": [8.64, 1.02, 4.89], "Hf30": [7.8, 5.5, -0.07], "Hf35": [8.41, 3.43, 7.92], "Hf36": [10.46, 3.08, 10.71], "O37": [4.21, 3.05, 4.96], "O38": [10.31, 0.53, 3.37], "O42": [2.64, 8.82, 5.96], "O43": [6.42, 3.83, 7.91], "O44": [6.72, 6.29, 9.06], "O48": [9.15, 4.34, 0.92], "O49": [10.73, 6.39, 4.06], "O50": [9.7, 6.86, 1.77], "O54": [2.39, 9.9, 3.42], "O61": [5.26, 0.81, 7.22], "O62": [8.11, 7.65, 4.53], "O63": [6.98, 8.16, 7.21], "O65": [0.91, 4.41, 10.15], "O66": [9.18, 2.94, 3.71], "O73": [1.46, 2.08, 10.5], "O79": [9.18, 4.45, 9.49], "O84": [7.54, 1.83, 8.95], "O85": [6.62, 6.5, 1.36], "O89": [9.2, 2.3, 6.46], "O92": [1.87, 1.81, 3.34], "O93": [3.02, 0.74, 5.52], "O96": [0.39, 1.59, 5.27], "O97": [2.89, 5.7, 9.03], "O99": [4.86, 5.73, 7.17], "O101": [0.3, 3.29, 1.84], "O103": [6.08, 4.33, -0.38], "O104": [8.2, 5.26, 3.26], "Ti109": [0.04, 2.43, 3.5]}}, {"charge": "+3", "unpaired_electrons": 1, "carriers": "on or beside the defect", "lowest_of_the_charges_tried_at_fermi_levels": "above 2.91 eV and below 4.07 eV", "formation_energy_in_r2scan_ev": -8.85, "correction_included_in_hse06_ev": 1.27, "bonds_of_the_added_Ti": "O at 1.97, O at 1.99, O at 1.99, O at 2.02, O at 2.02, O at 2.06 Å", "atoms_with_most_spin": [{"atom": "Ti109", "spin": 0.78}], "unpaired_electrons_tried_in_either_method": [1], "starts": {"HSE06": 1, "r²SCAN": 10}, "largest_force_ev_per_angstrom": 0.027, "relaxed_positions_of_atoms_that_moved_over_0.15_angstrom": {"Hf9": [0.91, 10.86, 4.38], "Hf10": [2.0, 3.98, 8.42], "Hf12": [6.37, 10.0, 6.8], "Hf13": [2.34, 2.34, 1.36], "Hf20": [6.82, 6.23, 6.86], "Hf21": [10.04, 4.93, 2.74], "Hf28": [2.2, 2.67, 5.38], "Hf29": [8.64, 1.06, 4.88], "Hf30": [7.84, 5.51, -0.01], "Hf35": [8.42, 3.44, 7.94], "Hf36": [10.48, 3.09, 10.72], "O37": [4.23, 3.07, 4.95], "O38": [10.23, 0.47, 3.38], "O43": [6.44, 3.83, 7.92], "O44": [6.73, 6.32, 9.05], "O48": [9.12, 4.28, 0.95], "O49": [10.69, 6.35, 4.08], "O50": [9.71, 6.8, 1.76], "O62": [8.08, 7.63, 4.56], "O63": [6.98, 8.18, 7.21], "O65": [0.93, 4.43, 10.13], "O66": [9.12, 2.96, 3.72], "O73": [1.47, 2.07, 10.47], "O79": [9.2, 4.47, 9.5], "O85": [6.62, 6.55, 1.36], "O89": [9.2, 2.31, 6.47], "O92": [1.95, 1.89, 3.33], "O96": [0.41, 1.57, 5.27], "O99": [4.87, 5.73, 7.18], "O101": [0.37, 3.37, 1.75], "O103": [6.11, 4.36, -0.36], "O104": [8.16, 5.28, 3.22], "Ti109": [0.06, 2.41, 3.47]}}, {"charge": "+2", "unpaired_electrons": 2, "carriers": "on or beside the defect", "lowest_of_the_charges_tried_at_fermi_levels": "above 4.07 eV and below 4.76 eV", "formation_energy_in_r2scan_ev": -5.56, "correction_included_in_hse06_ev": 0.75, "bonds_of_the_added_Ti": "O at 2.05, O at 2.05, O at 2.06, O at 2.07, O at 2.13, O at 2.14 Å", "atoms_with_most_spin": [{"atom": "Ti109", "spin": 1.39}, {"atom": "Hf21", "spin": 0.14, "from_the_added_atom_angstrom": 2.7, "bonds": "O at 2.06, O at 2.11, O at 2.12, O at 2.16, O at 2.21, O at 2.33, O at 2.39 Å"}], "unpaired_electrons_tried_in_either_method": [0, 2], "starts": {"HSE06": 1, "r²SCAN": 13}, "largest_force_ev_per_angstrom": 0.036, "relaxed_positions_of_atoms_that_moved_over_0.15_angstrom": {"Hf9": [0.79, 10.75, 4.4], "Hf13": [2.39, 2.35, 1.38], "Hf21": [10.11, 4.71, 2.84], "Hf28": [2.18, 2.66, 5.31], "O37": [4.25, 3.1, 4.94], "O50": [9.64, 6.72, 1.64], "O83": [4.35, 2.46, 1.12], "O92": [2.16, 1.95, 3.34], "O96": [0.43, 1.49, 5.27], "Ti109": [0.14, 2.28, 3.39]}}, {"charge": "+1", "unpaired_electrons": 1, "carriers": "on or beside the defect", "lowest_of_the_charges_tried_at_fermi_levels": "above 4.76 eV and below 4.91 eV", "formation_energy_in_r2scan_ev": -1.77, "correction_included_in_hse06_ev": 0.29, "bonds_of_the_added_Ti": "O at 2.06, O at 2.08, O at 2.09, O at 2.11, O at 2.11, O at 2.17 Å", "atoms_with_most_spin": [{"atom": "Ti109", "spin": 0.88}], "other_minima": [{"uncorrected_energy_over_this_in_hse06_ev": 0.09, "unpaired_electrons": 3}, {"uncorrected_energy_over_this_in_hse06_ev": 0.21, "unpaired_electrons": 3}], "unpaired_electrons_tried_in_either_method": [1, 3], "starts": {"HSE06": 3, "r²SCAN": 14}, "largest_force_ev_per_angstrom": 0.044, "relaxed_positions_of_atoms_that_moved_over_0.15_angstrom": {"Hf9": [0.79, 10.78, 4.38], "Hf13": [2.39, 2.34, 1.39], "Hf21": [10.13, 4.61, 2.87], "Hf28": [2.16, 2.66, 5.31], "O37": [4.24, 3.11, 4.94], "O83": [4.36, 2.47, 1.12], "O92": [2.19, 1.93, 3.36], "O96": [0.42, 1.48, 5.29], "Ti109": [0.13, 2.25, 3.38]}}, {"charge": "0", "unpaired_electrons": 2, "carriers": "on or beside the defect", "lowest_of_the_charges_tried_at_fermi_levels": "above 4.91 eV", "formation_energy_in_r2scan_ev": 2.27, "bonds_of_the_added_Ti": "O at 2.08, O at 2.13, O at 2.13, O at 2.14, O at 2.23, O at 2.49 Å", "atoms_with_most_spin": [{"atom": "Ti109", "spin": 1.46}, {"atom": "Hf33", "spin": 0.12, "from_the_added_atom_angstrom": 3.2, "bonds": "O at 2.08, O at 2.13, O at 2.16, O at 2.17, O at 2.24, O at 2.25, O at 2.34 Å"}], "other_minima": [{"uncorrected_energy_over_this_in_hse06_ev": 0.12, "unpaired_electrons": 0}, {"uncorrected_energy_over_this_in_hse06_ev": 0.4, "unpaired_electrons": 4}], "unpaired_electrons_tried_in_either_method": [0, 2, 4], "starts": {"HSE06": 3, "r²SCAN": 18}, "largest_force_ev_per_angstrom": 0.041, "relaxed_positions_of_atoms_that_moved_over_0.15_angstrom": {"Hf9": [0.69, 10.66, 4.21], "Hf12": [6.31, 10.12, 6.87], "Hf13": [2.41, 2.51, 1.42], "Hf21": [10.15, 4.64, 2.92], "Hf23": [2.24, 6.04, 10.89], "Hf25": [4.22, 10.15, 9.99], "Hf28": [2.16, 2.66, 5.32], "Hf29": [8.61, 1.1, 4.99], "O37": [4.25, 3.1, 4.99], "O38": [9.86, 0.23, 3.65], "O39": [2.58, 10.77, 8.78], "O41": [3.36, 8.53, 10.89], "O50": [9.61, 6.71, 1.64], "O64": [10.5, 9.04, 4.82], "O66": [9.14, 2.95, 3.74], "O83": [4.37, 2.5, 1.09], "O86": [0.77, 9.62, -0.13], "O87": [7.06, 10.91, 5.11], "O89": [9.26, 2.37, 6.51], "O92": [2.24, 2.16, 3.36], "O94": [2.82, 11.15, 0.47], "O96": [0.48, 1.39, 5.2], "O100": [10.25, 1.0, 0.16], "O102": [10.7, 9.26, 2.13], "O105": [4.69, 9.74, 7.99], "Ti109": [0.13, 1.97, 3.23]}}]}